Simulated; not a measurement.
{"formula": "VPt", "space_group": "Pmma", "property": "phonon-limited electrical resistivity", "method": {"name": "An attempt at harmonic phonons and their coupling to the electrons by linear response in r²SCAN, without spin–orbit coupling, and then at the Boltzmann equation, whose result our own script scales to the converged plasma energy", "program": "dft", "known_error": "In our tests, several metals that have been made had an imaginary phonon in PBEsol, and of the 48 that didn't, three had one in r²SCAN."}, "notes": ["Spin–orbit coupling is left out, which may matter with Pt.", "The remaining notes are on the crystal's structure and ground state.", "r²SCAN can give a metal moments that are too large, or that the real one lacks, and can choose the wrong order."], "values": {"resistivity_300K_microohm_cm": null}, "structure": {"cell": {"a": 4.456, "b": 2.699, "c": 4.769}, "sites": [["V", "2e", 0.25, 0, 0.1725], ["Pt", "2f", 0.25, 0.5, 0.6766]], "relaxed_in": "r²SCAN", "starting_structure": "a calculated one from the Materials Project"}, "ground_state": {"method": "r²SCAN", "program": "dft", "energy_above_hull_meV_per_atom": 0, "magnetic_order": "antiferromagnetic"}, "notes_on_the_results": {"notes": ["No value is given. The ground state has moments, which a run in PBEsol didn't keep, and this calculation is of the crystal without them.", "Its phonons are real at the calculated wavevectors but come out imaginary between them, as they do in a crystal that is nearly unstable, or on a mesh that is too coarse. There were 4 runs, in which the phonons' mesh, the k-points and the Fermi surface's mesh stood for supercells of the following widths. At 13, 39 and 105 Å, some phonons came out imaginary between the calculated wavevectors, and λ was 0.70. At 15, 31 and 92 Å, the same happened. At 19, 39 and 104 Å, some phonons came out imaginary between the calculated wavevectors, and λ was 0.71. At 21, 43 and 129 Å, the same happened. No larger mesh was tried, by our limits on a calculation's memory and time. The run's numbers follow all the same. They may be far off.", "The DFT code relaxed the crystal again in r²SCAN, where its volume is 2.3% smaller. Linear response gave its harmonic phonons and their coupling to the electrons, on a mesh that stands for a supercell 21 Å wide. The electrons' smearing of 0.4 eV, with which the phonons were calculated, can hide a weak charge-density wave. For the sums over the Fermi surface, the phonons and their coupling were interpolated onto a much denser mesh.", "By the Boltzmann equation, phonons give a perfect crystal 26.9 μΩ cm at 300 K, as the inverse of its mean conductivity. It is 27.9 along a, 25.4 along b and 27.5 along c.", "Carriers, in r²SCAN: a plasma energy of 5.17 eV, 0.91 states per eV per atom at the Fermi level, and a root mean square speed of 0.40 × 10⁶ m/s. The plasma energy is a root mean square over directions. It is 5.03 along a, 5.69 along b and 4.75 along c.", "Scattering: λ = 0.71, and λ_tr = 0.69 with each collision counted by how much it turns the current. Half of λ_tr comes from phonons under 21.7 meV. The lifetime, by Drude's formula, is 6.81 fs.", "In μΩ cm, the resistivity is 1207 λ_tr over the square of the plasma energy in eV, times 0.94 for how fully 300 K excites the phonons, and times 0.91 for the rest: the current favours the states that scatter least, and the bands change within kT of the Fermi level. With only the temperature and the phonons' excitation changed, as in Ziman's formula, it rises by 0.372% per K at 300 K, and falls to 3.55 μΩ cm at 77 K, where that formula errs high. Half of the resistivity at 77 K comes from phonons under 17.6 meV.", "The mean free path, weighted by the current, is 3.92 nm. A square wire 8 nm wide along b, the best of three directions at right angles, would have 31.4 μΩ cm, if its walls scatter every electron diffusely. Wires in other directions may differ: in our two tests on cubic metals, they gave up to 7% more in NiAl, and about twice as much in ReO₃.", "By Drude's formula, the resistivity is scaled from the plasma energy on the Fermi surface's mesh to the converged one. The mean free path isn't scaled, and its change with the mesh isn't given. With an eighth of the points on the mesh for the Fermi surface, the resistivity comes out within 1%, and the wire's differs by under 1%. The full mesh's density of states is within 3% of the converged one. These numbers are from the run at 21, 43 and 129 Å. At q = (0.5, 0, 0), q = (0.5, 0, 0.5) and q = (0.5, 0.5, 0) in the reciprocal axes of the cell that is given, where a distortion would double the primitive cell, the phonons are merely interpolated, so an instability there could be missed. The usual correction of the interpolated phonons, from a finer mesh of k-points, couldn't be had, so they are interpolated plainly, which can put λ a fifth or more off."]}, "run_times": {"this_property": ["r²SCAN single point (4 atoms, 160 k-points): 6 s on 4 vCPUs (Intel Xeon).", "r²SCAN relaxation (4 atoms, 648 k-points, 7 steps): 24 s on 4 vCPUs (Intel Xeon).", "r²SCAN relaxation (4 atoms, 3,740 k-points, 4 steps): 8 s on 16 vCPUs (AMD EPYC).", "r²SCAN DFPT electron–phonon coupling with its ground state, Boltzmann resistivity and Eliashberg equations, 4 runs (4 atoms): from 6.8 min (432 k-points, 54-point q-mesh, 11,664-point fine k- and q-mesh) to 22 min (1,280 k-points, 160-point q-mesh, 34,560-point fine k- and q-mesh) on 60 vCPUs (Intel Xeon), summing to 49 min.", "Together these used 49 vCPU-hours."]}}